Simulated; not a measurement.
{"formula": "Zn4P6N12S", "space_group": "I-43m", "property": "refractive index and optical absorption", "method": {"name": "r²SCAN by independent particles, moved to HSE06's gap, without excitons, local fields, phonons or spin–orbit coupling", "program": "dft", "known_error": "In our tests on 54 crystals with direct gaps over 1.2 eV, it missed the refractive index measured below the gap by 3% on average, while Abbe numbers were about a quarter too high, and absorption near the edge was often only half the measured."}, "notes": ["The remaining notes are on the crystal's structure and ground state.", "The gap in r²SCAN is typically 20 to 30% too narrow, by our tests."], "structure": {"cell": {"a": 8.177}, "sites": [["Zn", "8c", 0.1658, 0.1658, 0.1658], ["P", "12d", 0.25, 0.5, 0], ["N", "24g", 0.1402, 0.1402, 0.41], ["S", "2a", 0, 0, 0]], "relaxed_in": "r²SCAN", "starting_structure": "a calculated one from the Materials Project"}, "values": {"refractive_index_at_long_wavelengths": 2.0, "electronic_permittivity": 4.0, "refractive_index_at_589_nm": 2.03, "abbe_number": 45, "onset_of_direct_absorption_at_1_per_μm_eV": 6.13, "onset_above_band_gap_eV": 0.3, "onset_of_direct_absorption_at_10_per_μm_eV": 6.36, "direct_absorption_at_589_nm_per_μm": 0, "efficiency_of_an_ideal_solar_cell_0.5_μm_thick_by_direct_absorption_percent": 0.0}, "ground_state": {"method": "r²SCAN", "program": "dft", "energy_above_hull_meV_per_atom": 0, "magnetic_order": "none"}, "notes_on_the_results": {"notes": ["Every transition is moved up by 1.04 eV, which makes the least direct gap 5.98 eV, as in HSE06. The band gap in HSE06 is 5.83 eV, and without phonons nothing is absorbed between the two.", "The transition across r²SCAN's least direct gap, at Γ, is weak: its Kane energy 2|p|²/m is 0.02 eV, as a mean over polarisations. That is summed over the 3 transitions within about 0.03 eV of the lowest. The first transition at that point whose mean Kane energy is 1 eV or more lies 0.28 eV higher.", "Up to 13 eV, the mean ε₂, smoothed, has peaks of 4.0 at 6.9 eV, 7.0 at 8.9 eV and 7.0 at 9.8 eV.", "The onsets share the error of HSE06's gap. In our tests on crystals other than halides to which it gave 4 to 6 eV, HSE06 missed 14 measured band gaps by 0.4 eV on average, nearly always too narrow, and 28 edges of absorption by as much, either way."]}, "run_times": {"this_property": ["HSE06 single point with band energies (23 atoms, 3×3×3 k-mesh, bands at 4 k-points): 39 s on 16 vCPUs (AMD EPYC).", "r²SCAN single point with independent-particle optics, 2 runs (23 atoms, 4×4×4 k-mesh): 12 s (1 k-point for the optics, 41 empty bands) and 90 s (63 empty bands) on 4 vCPUs (AMD EPYC).", "Together these used 17 vCPU-minutes."]}}